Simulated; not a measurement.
{"formula": "Rb2AgBrCl6", "space_group": "I4/mmm", "property": "band gap", "method": {"name": "HSE06, without phonons or spin–orbit coupling, but for the values that name the coupling", "program": "dft", "known_error": "In our tests on 80 compounds of Cu or Ag, HSE06 missed the measured gap by 0.35 eV on average, and was usually too narrow."}, "notes": ["HSE06's band edges were sought on its k-mesh, at points where the ground state's bands lie at or near their edges, and where its own levels pointed to a narrower gap. So a place that symmetry doesn't fix is usually taken from those bands, and is only rough.", "Coordinates of k are in the reciprocal axes of the conventional cell."], "values": {"band_gap_eV": 0.73, "gap_type": "indirect", "valence_top_at": "near k = (0, 0, 0.54)", "conduction_bottom_at": "Γ", "least_direct_gap_eV": 0.77, "least_direct_gap_at": "near k = (0, 0, 0.5)", "band_gap_with_spin_orbit_eV": 0.63}, "structure": {"cell": {"a": 7.175, "c": 11.239}, "sites": [["Rb", "4d", 0, 0.5, 0.25], ["Ag", "2a", 0, 0, 0], ["Br", "2b", 0, 0, 0.5], ["Cl", "4e", 0, 0, 0.2137], ["Cl", "8h", 0.2572, 0.2572, 0]], "relaxed_in": "r²SCAN+rVV10", "starting_structure": "a calculated one from the Alexandria database"}, "ground_state": {"method": "r²SCAN+rVV10", "program": "dft", "energy_above_hull_meV_per_atom": 74, "band_gap_eV": 0.38, "magnetic_order": "none"}, "notes_on_the_results": {"notes": ["The gap with spin–orbit coupling is HSE06's, less the 0.10 eV that the coupling takes from the gap in r²SCAN on this structure."]}, "run_times": {"this_property": ["HSE06 single point with band energies (10 atoms, 75 k-points, bands at 7 k-points): 37 s on 16 vCPUs (Intel Xeon).", "HSE06 single point (10 atoms, 75 k-points): 17 s on 16 vCPUs (Intel Xeon).", "r²SCAN single point, 2 runs (10 atoms): 9 s (32 k-points) and 12 s (128 k-points) on 4 vCPUs (Intel Xeon).", "r²SCAN single point with band energies, 4 runs (10 atoms, 75 k-points): from 11 s (bands at 4 k-points) to 23 s (bands at 62 k-points) on 4 vCPUs (Intel Xeon), summing to 68 s.", "r²SCAN+SOC single point with band energies (10 atoms, 75 k-points, with a search for the band edges over many further k-points): 10 s on 16 vCPUs (Intel Xeon).", "Together these used 23 vCPU-minutes.", "Of these, the runs added for a study of the band edges with spin–orbit coupling (methods run: r²SCAN, r²SCAN+SOC) used 8.6 vCPU-minutes.", "A calculation may also rest on runs that weren't added for it."]}}